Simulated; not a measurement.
{"formula": "KNaLaBiO5", "space_group": "P4/nmm", "property": "band gap", "method": {"name": "HSE06, without phonons or spin–orbit coupling, but for the values that name the coupling", "program": "dft", "known_error": "In our tests on 150 semiconductors to which it gave 1 to 4 eV, HSE06 missed the measured gap by 0.3 eV on average, and was up to about 1 eV too narrow in ionic ones."}, "notes": ["The change that spin–orbit coupling makes to the gap is from HSE06 made self-consistent with it."], "values": {"band_gap_eV": 2.75, "gap_type": "direct", "valence_top_at": "Γ", "conduction_bottom_at": "Γ", "least_direct_gap_eV": 2.75, "band_gap_with_spin_orbit_eV": 2.76, "least_direct_gap_with_spin_orbit_eV": 2.76}, "structure": {"origin_choice": 2, "cell": {"a": 5.907, "c": 8.545}, "sites": [["K", "2a", 0.75, 0.25, 0], ["Na", "2c", 0.25, 0.25, 0.2364], ["La", "2b", 0.75, 0.25, 0.5], ["Bi", "2c", 0.25, 0.25, 0.7432], ["O", "2c", 0.25, 0.25, 0.9763], ["O", "8j", 0.0127, 0.0127, 0.6711]], "relaxed_in": "r²SCAN", "starting_structure": "a calculated one from the Open Quantum Materials Database"}, "ground_state": {"method": "r²SCAN", "program": "dft", "energy_above_hull_meV_per_atom": 22, "band_gap_eV": 1.83, "band_gap_with_spin_orbit_eV": 1.86, "magnetic_order": "none"}, "notes_on_the_results": {"notes": ["The valence bands are as high at Z, to within 0.01 eV."]}, "run_times": {"this_property": ["HSE06 single point (18 atoms, 32 k-points): 22 s on 16 vCPUs (Intel Xeon).", "HSE06 single point with band energies (18 atoms, 18 k-points, bands at 1 k-point): 15 s on 16 vCPUs (Intel Xeon).", "HSE06+SOC single point with band energies (18 atoms, 18 k-points, bands at 1 k-point): 69 s on 32 vCPUs (Intel Xeon).", "Together these used 47 vCPU-minutes."]}}